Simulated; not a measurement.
{"formula": "BaLa2Ge2S8", "space_group": "Cc", "property": "Pockels effect", "method": {"name": "r²SCAN perturbation theory for χ⁽²⁾, the Raman tensors and the Born charges, and r²SCAN+rVV10 finite displacements for the vibrations at Γ, in a clamped cell at 0 K and at low optical frequency", "program": "The DFT code, with our own scripts for combining those by Veithen, Gonze and Ghosez's formula", "known_error": "In our tests on ten bulk crystals with gaps over 1.5 eV in r²SCAN, a main entry was typically 16% from the measured one and 0.6 to 1.3 times it, but three or four times off against films of AlN and GaN, and other entries were rougher."}, "notes": ["r is in Voigt's notation, with x along a, y along b and z normal to both. Symmetry gives the entries that aren't listed, and all change sign in the inverted crystal.", "Each largest value is over all polarisations of the light and directions of the field. The field's sense, which isn't given, is the one that makes r positive, and its parts' signs follow that.", "A field E changes the refractive index n by −n³rE/2.", "A direction in square brackets is a lattice vector's.", "The electrons' and the ions' parts are given for the six largest entries only.", "The remaining notes are on the crystal's structure and ground state.", "The gap in r²SCAN+rVV10 is typically 20 to 30% too narrow, by our tests."], "values": {"largest_r_pm_per_V": 1.55, "largest_n3r_pm_per_V": 18.8, "largest_n3r_over_the_permittivity_along_the_field_pm_per_V": 1.61, "of_the_largest_r": {"light_polarised": "along [1 0 −1]", "field": "at θ = 70° from z and φ = 180° from x", "electrons_part_pm_per_V": 1.23, "ions_part_pm_per_V": 0.32, "clamped_permittivity_along_the_field": 11.8, "vibrations_that_give_most": [{"frequency_cm-1": 125, "part_pm_per_V": -0.39, "kinetic_energy": "40% on La, 34% on S and 26% on Ge"}, {"frequency_cm-1": 104, "part_pm_per_V": 0.36, "kinetic_energy": "36% on S, 31% on La and 24% on Ge"}]}, "r_pm_per_V": {"r11": 1.25, "r31": 0.83, "r13": -0.73, "r33": -0.64, "r21": 0.53, "r62": 0.51, "r23": 0.4, "r51": -0.37, "r53": -0.24, "r42": 0.15}, "electrons_parts_pm_per_V": {"r11": 1.16, "r31": 0.06, "r13": -0.31, "r33": -0.21, "r21": 0.35, "r62": 0.36}, "ions_parts_pm_per_V": {"r11": 0.09, "r31": 0.77, "r13": -0.42, "r33": -0.42, "r21": 0.18, "r62": 0.16}, "refractive_indices_for_light_polarised": {"at θ = 68° from z and φ = 0° from x": 2.262, "along b": 2.28, "at θ = 22° from z and φ = 180° from x": 2.326}}, "structure": {"cell": {"a": 15.631, "b": 9.332, "c": 10.44, "beta": 118.52}, "sites": [["Ba", "4a", 0, 0.0735, 0], ["La", "4a", 0.1746, 0.4432, 0.4849], ["La", "4a", 0.3308, 0.0963, 0.9884], ["Ge", "4a", 0.0888, 0.2669, 0.7224], ["Ge", "4a", 0.2599, 0.2366, 0.2578], ["S", "4a", 0.0034, 0.4057, 0.7897], ["S", "4a", 0.0091, 0.2712, 0.4793], ["S", "4a", 0.1091, 0.0548, 0.8222], ["S", "4a", 0.1165, 0.3358, 0.1798], ["S", "4a", 0.2393, 0.3506, 0.796], ["S", "4a", 0.2626, 0.0134, 0.19], ["S", "4a", 0.33, 0.2366, 0.5006], ["S", "4a", 0.3367, 0.3661, 0.1636]], "relaxed_in": "r²SCAN+rVV10", "starting_structure": "a guess, made by putting other elements into another crystal's structure, and relaxing or resizing it with learned potentials"}, "ground_state": {"method": "r²SCAN+rVV10", "program": "dft", "energy_above_hull_meV_per_atom": 0, "magnetic_order": "none"}, "notes_on_the_results": {"notes": ["The electrons' response keeps r²SCAN's own gap, which is about 2.8 eV on its k-mesh, though a mesh can miss the band edges. The cell is clamped, as above its acoustic resonances, so the part that a piezoelectric strain adds is left out.", "The product n³r is largest for about the same light and field as r.", "The ratio of n³r to the clamped permittivity along the field is largest for about the same light and field as r."]}, "run_times": {"this_property": ["r²SCAN DFPT Raman tensors and χ⁽²⁾ with their ground state (26 atoms, 3×3×3 k-mesh, further k-points of its own for the field's response): 11 min on 16 vCPUs (Intel Xeon).", "r²SCAN+rVV10 finite-difference Γ-point phonons with their ground state (26 atoms, 24 k-points): 19 min on 16 vCPUs (Intel Xeon).", "r²SCAN DFPT permittivity and Born charges with their ground state (26 atoms, 24 k-points, further k-points of its own for the field's response): 90 s on 16 vCPUs (Intel Xeon).", "Together these used 8.4 vCPU-hours."]}}